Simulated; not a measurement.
{"formula": "Hf3TaGa2", "space_group": "Fmm2", "property": "orbital make-up of the electronic states", "method": {"name": "r²SCAN, with Löwdin's projections of the states", "program": "our DFT code", "known_error": "In our tests on 61 crystals, our DFT code and VASP agreed within 0.05 eV on a centre and 1 point on a share nine times in ten, but another choice of orbitals often changes a share by 10 to 60% of itself, and typically moves a centre by 0.1 eV, or by 0.3 for an early metal's d and 0.7 for a metal's p."}, "notes": ["Our DFT code projects the states on free atoms' orbitals, made orthogonal by Löwdin's method, and our own script averages over energy, so counts and shares are approximate.", "A shell's centre is the mean energy of the middle 80% of its filled states, over all its element's atoms, and its marks are the means around their 10% and 90% points. Its count includes its share of the bonds, so a formally empty shell has one too.", "Energies are from the Fermi level, and states are counted down to −17 eV. A shell may have gaps between its marks, so its centre is a mean and needn't be a level. Weight in a distant band can pull a mark far out, and the centre too.", "Densities of states are of both spins, and are converged to about 5%, except beside narrow peaks and in dips. Those at the Fermi level are averaged over about 0.1 eV, so beside a steep edge they take in its tail.", "The rest of the states lies in shells that aren't named, such as most elements' outer s, or in no orbital, as between the atoms. Most metals' empty p shells aren't projected on, so their neighbours' counts and shares take in part of that weight.", "These states are calculated without spin–orbit coupling, which would split Hf 5d and Ta 5d."], "values": {"filled_shells": {"Hf 5d": {"electrons_per_atom": 3.0, "centre_eV": -1.44, "lower_mark_eV": -4.6, "upper_mark_eV": -0.3}, "Ta 5d": {"electrons_per_atom": 3.9, "centre_eV": -1.31, "lower_mark_eV": -3.9, "upper_mark_eV": -0.4}, "Ga 4s": {"electrons_per_atom": 1.0, "centre_eV": -6.76, "lower_mark_eV": -9.0, "upper_mark_eV": -2.4}, "Ga 4p": {"electrons_per_atom": 2.5, "centre_eV": -2.58, "lower_mark_eV": -6.4, "upper_mark_eV": -0.6}}, "states_at_the_fermi_level_per_eV_per_atom": 0.63, "mean_states_per_eV_per_atom_in_ranges_from_the_fermi_level": {"−1.5 to 0 eV": 1.25, "−0.3 to 0 eV": 0.76, "0 to 0.3 eV": 0.43, "0 to 1.5 eV": 0.44}, "shares_at_the_fermi_level_percent": {"Hf 5d": 55, "Ta 5d": 21, "Ga 4p": 14, "Ga 4s": 1, "the rest": 9}, "states_at_the_fermi_level_per_eV_per_atom_of_its_element": {"Hf 5d": 0.69, "Ta 5d": 0.8, "Ga 4s": 0.014, "Ga 4p": 0.27}}, "structure": {"cell": {"a": 5.202, "b": 9.236, "c": 9.361}, "sites": [["Hf", "4a", 0, 0, 0], ["Hf", "8c", 0, 0.1554, 0.3471], ["Ta", "4a", 0, 0, 0.6959], ["Ga", "8b", 0.25, 0.25, 0.0999]], "relaxed_in": "r²SCAN", "starting_structure": "a calculated one from the Open Quantum Materials Database"}, "ground_state": {"method": "r²SCAN", "program": "our DFT code", "energy_above_hull_meV_per_atom": 19, "magnetic_order": "none"}, "notes_on_the_results": {"notes": ["Within 1.5 eV of the Fermi level the density of states, per eV and atom and averaged over about 0.1 eV, is highest (1.65) at −1.10 eV. It stays above half of that from −1.38 to −0.28 eV. Within 1.5 eV of the Fermi level it is lowest (0.29) at +0.50 eV."]}, "run_times": {"this_property": ["Our DFT code, r²SCAN single point with density of states (6 atoms, 9×9×9 k-mesh, 16×16×16 k-mesh for the density of states): 45 s on 16 vCPUs (AMD EPYC)."]}}